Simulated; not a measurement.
{"property": "how strain changes a hop's barrier", "host": "rutile GeO2", "formula": "GeO2", "defect": "an interstitial Cu", "symbol": "Cu_i", "method": "Plane-wave PAW DFT, in a supercell of 144 sites with one k-point away from Γ, Gaussian smearing of 0.01 eV and no symmetry, at 0 K and without vibrations, dispersion or spin–orbit coupling. The starts are the lowest form and the highest saddle of the lowest path for long-range travel that a search with elastic bands had found in r²SCAN, without strain and with an older build. r²SCAN relaxed the atoms to 0.005 eV/Å without strain, and to 0.01 at each strain of the series. The saddle, to twice those forces, came from a minimum-mode search that tested its curvature and order once but not its ends, and was mostly followed by relaxations across that mode and our own Newton steps along it. HSE06 and PBEsol each moved the atoms again, without strain. Each method has its own lattice and elastic constants, and its cutoff's middle is 570 eV in r²SCAN, 510 eV in HSE06 and 510 eV in PBEsol. Each relaxed cell was searched for lower electronic states, with an open shell's net spin held. A strained one starts from the unstrained structure and magnetic order, so another form may come lower under strain. Dipoles come from the stress less the perfect supercell's, averaged over the defect's own symmetry. Charged formation energies have Kumagai and Oba's correction, with r²SCAN's static permittivity and its slope in the strain. Their dipoles take the band edge's own slope, in place of the program's estimated offset. A barrier is a plain difference of energies.", "known_error": "This kind missed its check against measurements. The main methods missed five measured migration volumes, all small, by 93% of their mean size on average. Only one was in a host with a gap, germanium, where r²SCAN has the right sign but over twice the size. No saddle's anisotropy was checked. A migration volume can depend on the supercell's size, mostly in oxides and Ge. In r²SCAN a larger supercell changed 13 of 77 migration volumes by over 10% and 0.5 Å³, with a median of 19% among those. Ten of them were among the 32 in oxides, and two among the five in Ge.", "definitions": "Strain and stress are positive in tension. The conventional cell's a lies along x and its b in the plane of x and y, and tensors are listed as xx, yy, zz, yz, xz and xy. The elastic dipole is minus the formation energy's slope in the strain, with the atoms' chemical potentials fixed. The relaxation volume is that energy's slope in the pressure, where 1 Å³ is 6.24 meV/GPa. It's the crystal's change of volume at a fixed number of sites. An atom's listed neighbours are only its nearest, and may leave out bonds that are over about a tenth longer. A charged defect's values depend on where its electrons go, and have the Fermi level tied to the valence band's top unless they name the conduction band. Where a strain splits either edge, dipoles and slopes take its mean. The barrier is the saddle's energy over the lowest form's, which needn't lie beside it, and leaves out the defect's formation. The migration dipole is the saddle's less the mean over the lowest form's orientations, and a positive migration volume means that pressure raises the barrier. Under biaxial strain the crystal is a film on the named plane with a free face, and under uniaxial stress a bar along the named direction with free sides, both by linear elasticity. Slopes are for the printed orientation under each equivalent plane or direction. The series takes at each sign the one that lowers the energy most, as if the defect could turn, and does so for the form and the saddle separately, so it gives the easiest copy of this hop, which needn't be enough for long-range travel. The barrier's slopes hold only while a strain splits the lowest form's orientations by less than kT.", "notes": ["This charge needn't be the stable one at a given Fermi level.", "Without strain, one such path runs only along one line, or any equivalent one, and the search found none as low that spreads further.", "All the methods share a supercell and k-point that needn't have the host's symmetry. Where an unpaired electron has nearly equal orbitals to choose from, that can pick one or turn the dipole."], "host_crystal": {"space_group": "P4_2/mnm", "a_b_c_Å": {"r²SCAN": [4.412, 4.412, 2.87], "HSE06": [4.408, 4.408, 2.861], "PBEsol": [4.428, 4.428, 2.884]}, "volume_per_atom_Å3": {"r²SCAN": 9.31, "HSE06": 9.27, "PBEsol": 9.42}, "bulk_modulus_GPa": {"r²SCAN": 241, "HSE06": 244, "PBEsol": 220}, "elastic_constants_in_r²SCAN_GPa": {"C11": 324, "C12": 181, "C13": 177, "C33": 581, "C44": 157, "C66": 259}, "band_gap_eV": {"r²SCAN": 2.5, "HSE06": 3.85, "PBEsol": 1.58}, "gap_under_pressure_meV_per_GPa": {"r²SCAN": 51.4, "HSE06": 52.8, "PBEsol": 51.4}}, "lowest_form": {"charge": 2, "net_spin_μB": 1, "structure_in_r²SCAN": {"point_group_within_0.04_Å": "2/m", "in_words": "One Cu lies between the sites, with 2 O at 1.81 Å, 4 O at 2.11 Å and 2 Ge at 2.48 Å. The largest moments, in μB, are 0.63 on Cu.", "nearest_atoms_Å": ["Cu 0.00 0.00 0.00", "O 0.95 1.54 0.00", "O -0.95 -1.54 0.00", "O -1.35 0.84 1.38", "O 1.35 -0.84 -1.38", "O -1.35 0.84 -1.38", "O 1.35 -0.84 1.38", "Ge -2.48 0.05 0.00", "Ge 2.48 -0.05 0.00"]}, "Bader_charges_and_volumes_in_r²SCAN": "Cu +1.15 e and 7.5 Å³; the perfect host's Ge +2.61 e and 5.9 Å³; the perfect host's O -1.31 e and 11.0 Å³", "elastic_dipole_eV": {"r²SCAN": [22.0, 29.2, 10.8, 0.0, 0.0, -1.8], "HSE06": [23.2, 30.2, 10.1, 0.0, 0.0, -1.7], "PBEsol": [19.7, 26.4, 10.7, 0.0, 0.0, -1.9]}, "relaxation_volume_Å3": {"r²SCAN": 15.5, "HSE06": 16.0, "PBEsol": 15.4}, "relaxation_volume_with_the_Fermi_level_at_the_conduction_band_Å3": {"r²SCAN": 32.0, "HSE06": 32.9, "PBEsol": 31.9}}, "saddle": {"charge": 2, "net_spin_μB": 1, "structure_in_r²SCAN": {"point_group_within_0.04_Å": "-4", "in_words": "One Cu lies between the sites, with 4 O at 1.87 Å and 4 Ge at 2.57 Å. The largest moments, in μB, are 0.63 on Cu.", "nearest_atoms_Å": ["Cu 0.00 0.00 0.00", "O 1.48 -0.93 -0.67", "O 0.93 1.48 0.67", "O -1.48 0.93 -0.67", "O -0.93 -1.48 0.67", "Ge 0.04 2.46 -0.75", "Ge -0.04 -2.46 -0.75", "Ge 2.46 -0.04 0.75", "Ge -2.46 0.04 0.75"]}, "Bader_charges_and_volumes_in_r²SCAN": "Cu +1.13 e and 7.8 Å³", "elastic_dipole_eV": {"r²SCAN": [26.7, 26.7, 10.0, 0.0, 0.0, 0.0], "HSE06": [28.1, 28.1, 9.5, 0.0, 0.0, 0.0], "PBEsol": [23.6, 23.6, 9.9, 0.0, 0.0, 0.0]}, "relaxation_volume_Å3": {"r²SCAN": 16.0, "HSE06": 16.7, "PBEsol": 15.7}, "relaxation_volume_with_the_Fermi_level_at_the_conduction_band_Å3": {"r²SCAN": 32.5, "HSE06": 33.6, "PBEsol": 32.2}}, "hop": {"largest_moves_between_its_ends": "Cu by (0.0, 0.0, -1.4) Å", "barrier_eV": {"r²SCAN": 0.41, "HSE06": 0.39, "PBEsol": 0.36}, "migration_dipole_eV": {"r²SCAN": [1.0, 1.0, -0.8, 0.0, 0.0, 0.0], "HSE06": [1.3, 1.3, -0.6, 0.0, 0.0, 0.0], "PBEsol": [0.6, 0.6, -0.8, 0.0, 0.0, 0.0]}, "migration_volume_Å3": {"r²SCAN": 0.5, "HSE06": 0.7, "PBEsol": 0.3}, "slopes_of_the_barrier": {"meV_per_%_of_biaxial_strain": {"(0 0 1)": {"r²SCAN": -26, "HSE06": -30, "PBEsol": -17}}, "meV_per_%_of_strain_under_uniaxial_stress": {"[1 0 0], [0 1 0]": {"r²SCAN": -7, "HSE06": -8, "PBEsol": -4}}}, "classical_rates_with_an_assumed_prefactor_of_1e13_per_s": {"at_400_°C": {"log10_of_hops_per_s": {"r²SCAN": 9.9, "HSE06": 10.1, "PBEsol": 10.3}, "factor_at_1_GPa_of_pressure": {"r²SCAN": 0.95, "HSE06": 0.93, "PBEsol": 0.97}, "range_of_the_methods_in_decades": 0.4}}}, "agreement_of_the_methods": "Each of the defect's volumes and slopes has 3 methods. Of the 7 that aren't close to zero, they agree on every sign, and their range is a median 6% of the largest size.", "series_in_r²SCAN": {"hydrostatic_pressure": {"volume_change_%": [-1.5, 0.0, 1.5], "pressure_GPa": [3.79, 0.0, -3.44], "lowest_form": {"mean_distance_from_Cu_to_its_2_nearest_O_Å": [1.802, 1.807, 1.811]}, "saddle": {"mean_distance_from_Cu_to_its_4_nearest_O_Å": [1.866, 1.872, 1.877]}, "barrier_eV": [0.418, 0.409, 0.396]}, "biaxial_strain_on_(0 0 1)": {"strain_%": [-2.0, -1.0, 0.0, 1.0, 2.0], "stress_GPa": [-8.91, -4.21, 0.0, 3.72, 6.98], "volume_change_per_unit_strain": 1.39, "lowest_form": {"mean_distance_from_Cu_to_its_2_nearest_O_Å": [1.795, 1.8, 1.807, 1.814, 1.822]}, "saddle": {"mean_distance_from_Cu_to_its_4_nearest_O_Å": [1.859, 1.865, 1.872, 1.879, 1.887]}, "barrier_eV": [0.445, 0.43, 0.409, 0.379, 0.344]}, "uniaxial_stress_along_[1 0 0]_unless_another_is_named": {"strain_%": [-1.0, 0.0, 1.0], "stress_GPa": [-2.09, 0.0, 2.06], "volume_change_per_unit_strain": 0.37, "lowest_form": {"direction": ["[1 0 0]", null, "[0 1 0]"], "mean_distance_from_Cu_to_its_2_nearest_O_Å": [1.81, 1.807, 1.814]}, "saddle": {"mean_distance_from_Cu_to_its_4_nearest_O_Å": [1.87, 1.872, 1.874]}, "barrier_eV": [0.47, 0.409, 0.455]}}, "run_times": ["r²SCAN relaxation and search for lower states of the perfect supercell, in the DFT code (144 atoms): 155 s on 8 vCPUs (Intel Xeon).", "r²SCAN relaxation and search for lower states, in the DFT code (145 atoms): 239 s on 8 vCPUs (AMD EPYC).", "r²SCAN relaxations and searches for lower states under strain of the perfect supercell, in the DFT code, 4 runs (144 atoms): 183 to 333 s each on 8 vCPUs (AMD EPYC).", "r²SCAN relaxations and searches for lower states under strain, in the DFT code (145 atoms): 1,538 s on 8 vCPUs (AMD EPYC).", "r²SCAN saddle search and search for lower states, in the DFT code (145 atoms): 1,210 s on 8 vCPUs (AMD EPYC).", "r²SCAN saddle searches and searches for lower states under strain, in the DFT code (145 atoms): 1,916 s on 8 vCPUs (AMD EPYC).", "HSE06 relaxation and search for lower states of the perfect supercell, in the DFT code (144 atoms): 21 s on one H200.", "HSE06 relaxation and search for lower states, in the DFT code (145 atoms): 35 s on one H200.", "HSE06 saddle search and search for lower states, in the DFT code (145 atoms): 30 s on one H200.", "PBEsol relaxation and search for lower states of the perfect supercell, in the DFT code (144 atoms): 51 s on 8 vCPUs (AMD EPYC).", "PBEsol relaxation and search for lower states, in the DFT code (145 atoms): 139 s on 8 vCPUs (AMD EPYC).", "PBEsol saddle search and search for lower states, in the DFT code (145 atoms): 159 s on 8 vCPUs (AMD EPYC)."]}